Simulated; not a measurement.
{"film": "amorphous In–Ga–Sn–Zn oxide (In:Ga:Sn:Zn = 2:1:1:2)", "defect": "one added H", "series": "Added H atoms in amorphous In–Ga–Sn–Zn oxide (In:Ga:Sn:Zn = 2:1:1:2), from site to site", "method": "Plane-wave PAW DFT in our DFT code, at the one k-point (¼, ¼, ¼) and at the film's own fixed lattice. r²SCAN found the structures, with the middle of a smooth cutoff at 330 eV in the searches and then at 540 eV. HSE06, DD-PBE0 and HISS are single points at those structures, at 510 eV. DD-PBE0 has 1/ε∞ = 0.259 of exact exchange, by the film's calculated ε∞, and HISS is a double range-separated hybrid. An even number of electrons was relaxed without spin, and then tested for a lower magnetic state in r²SCAN, but in the hybrids only at saddles with a narrow gap. \"HSE06, relaxed\" is no single point, but has each structure converged again in HSE06. At each charge DFT relaxed starting structures about the site, and for a full shell that stayed there a learned potential proposed more. The lowest form at the site was taken, which needn't be the lowest in the cell. Where hops were searched, it then settled, step by step, into any lower minimum that it reaches with its electrons kept, either over less than 0.2 eV or, if that minimum is no hop away, by a way no higher than its lowest hop. Values are for the settled form unless they say otherwise. H was searched throughout one sphere, of radius 3.5 Å about an O, so its forms lie at different places. At +1 it's a hydroxyl. At −1 it was searched as H⁻ on metal, and separately as a hydroxyl beside two electrons that metals trap within 4.2 Å of the H, and a level takes the lower of those in each method unless it says otherwise. That second search mostly began by drawing two metals together as the O between them made way, or by making room for a lone pair on any Sn, Sb or Ge. It had no learned potential, hops or settling, so how fast its form arises is unknown, and charge 0 wasn't started from it. A hop moves an O or H by over 1.5 Å to another site, or changes what an H is bonded to. It keeps any trapped electrons at every minimum and saddle on its way, and in r²SCAN has a barrier back of at least 0.15 eV. Its barrier is r²SCAN's highest saddle over the start, with no zero-point energy or correction for images. Where it has several, those within 0.1 eV of that one were tested too, and some lower ones, as where its prefactor is large. Its rate adds the waiting time over any of them that lengthens the wait by a quarter or more in some method. An untested one may still be the slowest. A rate is along that one way, and counts no time in any minimum but the start. A hop's end may fall further. A single hop may be undone, so these aren't the activation energies of diffusion. Climbing-image nudged elastic bands (NEBs) ran towards the likeliest neighbouring minima. A saddle was sought at each hump, and any that converged was relaxed down both sides, until saddles, or NEBs with no hump, joined the two ends, or a few rounds had run. The lowest hops found are given, with each sort of end in turn. Rates are from harmonic transition-state theory with quantum modes and no thermal expansion, times Skodje and Truhlar's tunnelling factor for a parabolic barrier. A prefactor is one saddle's rate divided by exp(−barrier/kT), so it includes the zero-point energy, which the barrier leaves out. Every method's rate has r²SCAN's prefactor, in which any other mode within 15 cm⁻¹ of zero counts as 15. The modes are the whole cell's, at the lower cutoff. Structures and charges are r²SCAN's. A metal counts as bonded to O and to H within 2.65 and 2.45 Å for In, 2.35 and 2.2 Å for Ga, 2.6 and 2.35 Å for Sn and 2.5 and 2.25 Å for Zn. A bond to O is broken or made if it passes that by 0.15 Å on both sides. Coordinates are in Å from the O, the vacant site, the H or the middle of two H.", "film's_making": "The film is modelled by 6 cubic and periodic cells of 145 atoms, with no surface and no hydrogen of their own. They're fully oxidised (In at +3, Ga at +3, Sn at +4, Zn at +2), so no cation dopes them, and they have no carriers. A learned potential cooled each from a melt, at 30 K/ps from 1,900 to 700 K, at no pressure. Its cations began mixed at random, and cells so small can't show whether they would separate. 1 more of this film's cells was dropped for beginning to crystallise. r²SCAN relaxed the cells to zero pressure, though a cube keeps a shear stress, mostly of 1 to 2 GPa, and aged them: it put a vacancy (neutral, and +2) or a proton at each O, or a hydride beside each metal atom, relaxed, undid that and relaxed again, and kept forms that were over 0.04 eV lower with no O–O or metal–metal bond. A wider search can still find lower ones. A sputtered or ALD film isn't made so, and its structure may differ.", "known_errors": "A random sample of defects was repeated, across some tens of amorphous oxides of In or Sn with various other cations. At the same structures, 55 r²SCAN barriers differed in VASP by 0.04 eV (root mean square; 5% of their mean). Against the RPA at the same structures, 227 barriers differed by 14% of their mean in r²SCAN, 8% in HSE06, 7% in DD-PBE0 and 18% in HISS (root mean squares). On average r²SCAN's were 7% lower, and HISS's 7% higher. The following tests are of the same methods in amorphous In–Ga–Zn oxides, and not in this film. At 34 sites r²SCAN's search was repeated with twice the effort and another seed. Of their 50 lowest barriers, 37 stayed within 0.05 eV. The rest moved by a median of 24%, and three several-fold, mostly as the defect began in another form. At the full cutoff and with opposite finite differences, 12 hops' r²SCAN prefactors moved by 0.08 of a decade (root mean square; 20%), but the harmonic approximation itself wasn't tested. Converged again in cells eight times as large, in r²SCAN at the lower cutoff, 61 barriers moved by 0.10 eV (root mean square; 12% of their mean), and most where the defect rearranges the film widely. Nine more had saddles whose filled level lay over r²SCAN's conduction edge or within 0.3 eV of it, and at least four of those ionised. Even with their electrons kept at the defect, the nine fell by 25% on average (17% in HSE06 at those structures), and two by over 75%. ", "lab_check": "Nothing that this method gives for defects in this film has been checked against measurements. Against six measured amorphous oxides with Sn or Mg, HSE06's gaps were on average 31% too narrow, and HISS's and DD-PBE0's 12 and 15% off (root mean squares). What follows is of the same method in oxides of In, Ga and Zn alone. We found no measurement of single hops in a film, or of H⁻'s, so only H⁺'s long-range diffusion was tested. For H⁺ in crystalline In₂O₃, HSE06's diffusivity at 450 °C was 6 times the measured one, within our bar of 30 times, but its activation energy was 44% (0.21 eV) too high, which misses our bar of 25%. In amorphous InGaZnO₄, HSE06's diffusivity (a geometric mean of eight cells) was off from four measured ones by a factor of 12 (from the logarithms' root mean square), within the bar of 30, being about 12 times too low at 100 °C and 19 times too high at 400. Its activation energy was 54% (0.44 eV) over the slope through those four, which misses the bar of 25%, and the other methods' were 46 to 68% over. The search was widened after the first comparison, in which HSE06 had a factor of 14 and 61%. The four are from one study, by way of a later paper's figure, of films rich in H whose ratio we took to be 1:1:1, and don't lie on one line: deuterium's slope up to 200 °C is 0.89 eV, and H's from 300 °C is 1.29. In crystalline ZnO, where we set no bar as measured slopes disagree, HSE06's diffusivity at 300 °C was about 85 times two measured ones, which traps may lower. Models of films' anneals and transistors' drift that were built on like calculations have missed their tests against measurements.", "cell": {"atoms": "In20 Ga10 Sn10 Zn20 O85", "side_Å": 12.07, "film's_density_g/cm³": 6.36}, "site": "cell 1, site 135, an O that was chosen at random, apart from its cell's others", "charges": [{"charge": "+1", "start": {"hydrogen_is": "a hydroxyl", "hydrogen": [{"nearest_O_Å": 0.972, "next_O_Å": 2.29, "between_those_O_Å": 2.74, "nearest_O's_metals": "Zn at 2.03 Å (4 O), Zn at 2.08 Å (4 O), Sn at 2.23 Å (6 O)", "Bader_charge_e": 0.59}]}, "search": "18 relaxations at neighbouring places, 28 NEBs and 39 saddles", "hops": [{"hop": "the proton moves to another O", "saddles_on_the_way": 2, "H_moves_Å": [1.62], "film's_change": {"furthest_move": "O by 0.64 Å", "move_over_0.5_Å": "1 O", "bonds_broken": "1 In–O and 1 Ga–O", "bonds_made": "1 In–O and 1 Zn–O"}, "saddle": {"its_unstable_mode_moves_most": "H", "hydrogen": [{"nearest_O_Å": 1.198, "next_O_Å": 1.27, "between_those_O_Å": 2.46, "nearest_O's_metals": "Zn at 2.05 Å (4 O), Zn at 2.06 Å (4 O), Sn at 2.11 Å (6 O)", "Bader_charge_e": 0.6}], "atoms_within_3.5_Å_of_the_moving_H_xyz": "H 0.00 0.00 0.00; O -0.86 0.84 -0.02; O 0.80 -0.97 0.14; Zn -1.81 -0.78 -0.87; Zn 2.29 0.34 0.50; Sn -0.70 1.39 2.01; O -1.30 -0.70 2.15; O 1.35 1.60 1.73; Sn -0.17 -2.41 1.53; O -0.83 -1.23 -2.46; In 1.16 -1.91 -1.83; O -1.50 -2.68 0.01; Zn -1.71 2.44 -0.96; O 2.42 1.87 -0.74", "imaginary_wavenumber_cm⁻¹": 902}, "end": {"hydrogen_is": "a hydroxyl", "hydrogen": [{"nearest_O_Å": 1.002, "next_O_Å": 1.69, "between_those_O_Å": 2.69, "nearest_O's_metals": "Zn at 2.09 Å (4 O), In at 2.26 Å (6 O), Sn at 2.31 Å (6 O)", "Bader_charge_e": 0.6}]}, "end_over_the_start_eV": {"r²SCAN": 0.21, "HSE06": 0.19, "DD-PBE0": 0.2, "HISS": 0.2, "HSE06, relaxed": 0.2}, "barrier_eV": {"r²SCAN": 0.41, "HSE06": 0.43, "DD-PBE0": 0.44, "HISS": 0.52, "HSE06, relaxed": 0.44}, "barrier's_range_across_methods": {"eV": 0.11, "percent_of_their_mean": 25}, "zero-point_change_eV": -0.13, "rates": {"100 °C": {"prefactor_THz": 310.0, "log10_of_the_rate_per_second": {"r²SCAN": 9.0, "HSE06": 8.7, "DD-PBE0": 8.5, "HISS": 7.5, "HSE06, relaxed": 8.6}, "range_in_decades": 1.5, "H's_rate_over_D's": 4.3}, "250 °C": {"prefactor_THz": 87.0, "log10_of_the_rate_per_second": {"r²SCAN": 10.0, "HSE06": 9.8, "DD-PBE0": 9.7, "HISS": 8.9, "HSE06, relaxed": 9.7}, "range_in_decades": 1.1, "H's_rate_over_D's": 2.9}, "400 °C": {"prefactor_THz": 45.0, "log10_of_the_rate_per_second": {"r²SCAN": 10.6, "HSE06": 10.4, "DD-PBE0": 10.4, "HISS": 9.8, "HSE06, relaxed": 10.4}, "range_in_decades": 0.9, "H's_rate_over_D's": 2.4}}}, {"hop": "the proton moves to another O", "saddles_on_the_way": 3, "at_the_highest": "H turns on its O", "H_moves_Å": [3.07], "film's_change": {"furthest_move": "O by 0.63 Å", "move_over_0.5_Å": "1 O and 1 Zn", "bonds_broken": "2 In–O and 1 Ga–O", "bonds_made": "2 Zn–O"}, "saddle": {"its_unstable_mode_moves_most": "H", "hydrogen": [{"nearest_O_Å": 0.966, "next_O_Å": 2.6, "between_those_O_Å": 3.46, "nearest_O's_metals": "Zn at 2.00 Å (4 O), Sn at 2.12 Å (6 O)", "Bader_charge_e": 0.53}], "atoms_within_3.5_Å_of_the_moving_H_xyz": "H 0.00 0.00 0.00; O 0.82 -0.48 0.19; Zn -0.14 1.76 -1.26; Zn 0.23 -2.25 -0.54; Sn 1.09 -0.06 2.25; O -1.36 2.21 0.10; O -0.77 0.37 -2.51; O -1.57 -2.25 0.15; O -0.89 0.18 2.61; O 1.77 1.92 -1.16; Zn -2.33 1.06 1.38; O 1.36 1.96 1.69; O 0.57 -2.16 2.32", "imaginary_wavenumber_cm⁻¹": 117}, "end": {"hydrogen_is": "a hydroxyl", "hydrogen": [{"nearest_O_Å": 0.983, "next_O_Å": 1.85, "between_those_O_Å": 2.75, "nearest_O's_metals": "Zn at 1.91 Å (4 O), Zn at 2.04 Å (4 O), Zn at 2.40 Å (5 O)", "Bader_charge_e": 0.57}]}, "end_over_the_start_eV": {"r²SCAN": 0.27, "HSE06": 0.23, "DD-PBE0": 0.23, "HISS": 0.24, "HSE06, relaxed": 0.24}, "barrier_eV": {"r²SCAN": 0.67, "HSE06": 0.64, "DD-PBE0": 0.64, "HISS": 0.61, "HSE06, relaxed": 0.65}, "barrier's_range_across_methods": {"eV": 0.06, "percent_of_their_mean": 9}, "zero-point_change_eV": 0.0, "rates": {"100 °C": {"prefactor_THz": 1.2, "log10_of_the_rate_per_second": {"r²SCAN": 3.0, "HSE06": 3.5, "DD-PBE0": 3.5, "HISS": 3.8, "HSE06, relaxed": 3.4}, "range_in_decades": 0.8, "H's_rate_over_D's": 1.1}, "250 °C": {"prefactor_THz": 1.3, "log10_of_the_rate_per_second": {"r²SCAN": 5.6, "HSE06": 6.0, "DD-PBE0": 6.0, "HISS": 6.2, "HSE06, relaxed": 5.9}, "range_in_decades": 0.6, "H's_rate_over_D's": 1.1}, "400 °C": {"prefactor_THz": 1.3, "log10_of_the_rate_per_second": {"r²SCAN": 7.1, "HSE06": 7.3, "DD-PBE0": 7.3, "HISS": 7.5, "HSE06, relaxed": 7.3}, "range_in_decades": 0.4, "H's_rate_over_D's": 1.1}}}, {"hop": "the proton moves to another O", "saddles_on_the_way": 1, "H_moves_Å": [1.88], "film's_change": {"furthest_move": "O by 0.27 Å"}, "saddle": {"its_unstable_mode_moves_most": "H", "hydrogen": [{"nearest_O_Å": 1.266, "next_O_Å": 1.33, "between_those_O_Å": 2.59, "nearest_O's_metals": "Zn at 1.95 Å (4 O), Zn at 1.99 Å (4 O), Sn at 2.44 Å (6 O)", "Bader_charge_e": 0.6}], "atoms_within_3.5_Å_of_the_moving_H_xyz": "H 0.00 0.00 0.00; O -0.42 -0.21 1.18; O 0.29 0.21 -1.28; Zn -1.53 1.39 0.77; O 0.24 2.22 0.41; Zn -1.25 -1.95 0.91; O -2.32 0.72 -0.96; O -0.39 -2.58 -0.76; In 2.48 0.42 -1.19; Zn -0.45 -1.45 -2.34; O 2.70 0.64 0.92; Sn -1.13 1.42 -2.47; Sn 1.64 2.13 1.91; O 2.69 -1.64 -1.00; Zn 2.49 -0.91 2.12", "imaginary_wavenumber_cm⁻¹": 1452}, "end": {"hydrogen_is": "a hydroxyl", "hydrogen": [{"nearest_O_Å": 0.984, "next_O_Å": 1.75, "between_those_O_Å": 2.6, "nearest_O's_metals": "Sn at 2.20 Å (6 O), In at 2.24 Å (6 O), Zn at 2.29 Å (5 O)", "Bader_charge_e": 0.62}]}, "end_over_the_start_eV": {"r²SCAN": -0.33, "HSE06": -0.33, "DD-PBE0": -0.33, "HISS": -0.35, "HSE06, relaxed": -0.32}, "barrier_eV": {"r²SCAN": 0.84, "HSE06": 0.95, "DD-PBE0": 0.97, "HISS": 1.11, "HSE06, relaxed": 0.96}, "barrier's_range_across_methods": {"eV": 0.27, "percent_of_their_mean": 28}, "zero-point_change_eV": -0.15, "rates": {"100 °C": {"prefactor_THz": 2100.0, "log10_of_the_rate_per_second": {"r²SCAN": 3.9, "HSE06": 2.4, "DD-PBE0": 2.3, "HISS": 0.3, "HSE06, relaxed": 2.4}, "range_in_decades": 3.6, "H's_rate_over_D's": 13.4}, "250 °C": {"prefactor_THz": 200.0, "log10_of_the_rate_per_second": {"r²SCAN": 6.2, "HSE06": 5.1, "DD-PBE0": 5.0, "HISS": 3.6, "HSE06, relaxed": 5.1}, "range_in_decades": 2.6, "H's_rate_over_D's": 4.2}, "400 °C": {"prefactor_THz": 77.0, "log10_of_the_rate_per_second": {"r²SCAN": 7.6, "HSE06": 6.7, "DD-PBE0": 6.6, "HISS": 5.6, "HSE06, relaxed": 6.7}, "range_in_decades": 2.0, "H's_rate_over_D's": 2.9}}}]}, {"charge": "−1", "start": {"hydrogen_is": "H on metal", "hydrogen": [{"nearest_O_Å": 2.376, "its_metals": "Zn at 1.58 Å (4 O), In at 1.93 Å (6 O), In at 2.37 Å (5 O)", "Bader_charge_e": -0.47}]}, "search": "22 relaxations at neighbouring places, 13 NEBs and 17 saddles", "ionising": "It can give electrons to the conduction band, as it becomes a hydroxyl. In r²SCAN the lowest such way found has its top 0.95 eV over the start. That is only an upper bound, and has no rate, since the band lies well over its true edge at this k-point. That way is lower than any hop that was found at this charge, so in r²SCAN it would probably ionise first.", "hops": [{"hop": "H moves among the metals", "saddles_on_the_way": 1, "H_moves_Å": [3.98], "film's_change": {"furthest_move": "O by 0.98 Å", "move_over_0.5_Å": "2 O", "bonds_broken": "1 In–O", "bonds_made": "1 In–O and 1 Zn–O"}, "saddle": {"its_unstable_mode_moves_most": "H", "hydrogen": [{"nearest_O_Å": 2.084, "its_metals": "In at 1.65 Å (4 O), Ga at 1.83 Å (5 O)", "Bader_charge_e": -0.35}], "atoms_within_3.5_Å_of_the_moving_H_xyz": "H 0.00 0.00 0.00; In -0.57 -1.45 -0.53; Ga 0.64 1.17 1.25; O -1.04 1.70 0.61; O 1.46 1.49 -0.61; O 0.05 -2.14 1.48; Zn -0.67 2.32 -1.19; O 0.33 -0.88 -2.58; Sn 1.98 0.20 -2.06; O 2.08 0.30 2.06; O -0.44 0.55 2.86; O 2.67 -1.19 -0.73; In -2.51 0.91 1.78; O -1.81 1.17 -2.47; O 0.49 -3.18 -1.03; O -2.35 -2.32 -0.97", "imaginary_wavenumber_cm⁻¹": 255}, "end": {"hydrogen_is": "H on metal", "hydrogen": [{"nearest_O_Å": 2.277, "its_metals": "Ga at 1.68 Å (5 O), In at 2.03 Å (5 O)", "Bader_charge_e": -0.48}]}, "end_over_the_start_eV": {"r²SCAN": 0.4, "HSE06": 0.35, "DD-PBE0": 0.35, "HISS": 0.37, "HSE06, relaxed": 0.35}, "barrier_eV": {"r²SCAN": 1.2, "HSE06": 1.06, "DD-PBE0": 1.07, "HISS": 1.01, "HSE06, relaxed": 1.06}, "barrier's_range_across_methods": {"eV": 0.19, "percent_of_their_mean": 18}, "zero-point_change_eV": 0.01, "rates": {"100 °C": {"prefactor_THz": 3.6, "log10_of_the_rate_per_second": {"r²SCAN": -3.7, "HSE06": -1.8, "DD-PBE0": -1.9, "HISS": -1.1, "HSE06, relaxed": -1.7}, "range_in_decades": 2.6, "H's_rate_over_D's": 1.3}, "250 °C": {"prefactor_THz": 4.1, "log10_of_the_rate_per_second": {"r²SCAN": 1.0, "HSE06": 2.4, "DD-PBE0": 2.3, "HISS": 2.9, "HSE06, relaxed": 2.4}, "range_in_decades": 1.9, "H's_rate_over_D's": 1.2}, "400 °C": {"prefactor_THz": 4.4, "log10_of_the_rate_per_second": {"r²SCAN": 3.6, "HSE06": 4.7, "DD-PBE0": 4.7, "HISS": 5.1, "HSE06, relaxed": 4.7}, "range_in_decades": 1.4, "H's_rate_over_D's": 1.2}}}, {"hop": "H moves among the metals", "saddles_on_the_way": 2, "H_moves_Å": [5.63], "film's_change": {"furthest_move": "O by 0.97 Å", "move_over_0.5_Å": "1 O", "bonds_broken": "1 In–O", "bonds_made": "1 Zn–O"}, "saddle": {"its_unstable_mode_moves_most": "H", "hydrogen": [{"nearest_O_Å": 2.117, "its_metals": "Sn at 1.73 Å (6 O), Zn at 1.79 Å (4 O)", "Bader_charge_e": -0.36}], "atoms_within_3.5_Å_of_the_moving_H_xyz": "H 0.00 0.00 0.00; Sn -1.09 1.05 0.83; Zn 1.74 0.10 -0.41; O 0.94 -1.76 -0.70; O 1.31 1.62 0.77; O -2.03 0.74 -0.99; O -1.73 -1.20 1.11; Sn -0.46 -2.79 0.52; Zn -2.09 -0.99 -1.78; O 0.47 -2.13 2.23; O 2.12 1.54 -1.77; O -0.84 0.76 2.98; O -0.74 3.10 0.39; O 3.11 -0.74 0.79; Sn 1.05 3.05 -0.70; Zn -1.18 -1.23 3.01", "imaginary_wavenumber_cm⁻¹": 190}, "end": {"hydrogen_is": "H on metal", "hydrogen": [{"nearest_O_Å": 2.329, "its_metals": "Zn at 1.72 Å (4 O), In at 2.01 Å (6 O)", "Bader_charge_e": -0.43}]}, "end_over_the_start_eV": {"r²SCAN": 0.56, "HSE06": 0.56, "DD-PBE0": 0.57, "HISS": 0.67, "HSE06, relaxed": 0.54}, "barrier_eV": {"r²SCAN": 1.31, "HSE06": 1.25, "DD-PBE0": 1.26, "HISS": 1.3, "HSE06, relaxed": 1.26}, "barrier's_range_across_methods": {"eV": 0.06, "percent_of_their_mean": 5}, "zero-point_change_eV": 0.0, "other_saddles_that_slow_it": [{"over_r²SCAN's_highest_eV": {"r²SCAN": -0.11, "HSE06": -0.01, "DD-PBE0": -0.01, "HISS": 0.12}, "imaginary_wavenumber_cm⁻¹": 155, "zero-point_change_eV": -0.07, "prefactor_THz": {"100 °C": 46.0, "250 °C": 29.0, "400 °C": 24.0}}], "rates": {"100 °C": {"prefactor_THz": 17.0, "log10_of_the_rate_per_second": {"HSE06": -3.8, "DD-PBE0": -3.9, "HISS": -5.6, "HSE06, relaxed": -3.9}, "range_in_decades": 1.9, "H's_rate_over_D's": 1.1}, "250 °C": {"prefactor_THz": 18.0, "log10_of_the_rate_per_second": {"HSE06": 1.0, "DD-PBE0": 0.9, "HISS": -0.3, "HSE06, relaxed": 1.0}, "range_in_decades": 1.3, "H's_rate_over_D's": 1.1}, "400 °C": {"prefactor_THz": 18.0, "log10_of_the_rate_per_second": {"HSE06": 3.7, "DD-PBE0": 3.6, "HISS": 2.6, "HSE06, relaxed": 3.6}, "range_in_decades": 1.1, "H's_rate_over_D's": 1.2}}, "notes": ["Its rates, and H's over D's (in r²SCAN), count the other saddle given too, while the barrier and the prefactor beside them are those of r²SCAN's highest alone. A height over it is from single points at both saddles, as the search left them, with spin tested only at a narrow gap. Relaxed HSE06 takes HSE06's.", "It has no rate in r²SCAN, where at another of its saddles the highest filled level lies over the conduction edge or within 0.3 eV of it."]}]}], "note_on_the_runs": "A run of rough relaxations has up to four, with the time of all and the steps of the longest.", "run_times": ["rough r²SCAN relaxations of a search, in our DFT code, 11 runs (146 atoms): 134 to 1,115 s each on 4 vCPUs (AMD EPYC, Intel Xeon).", "rough r²SCAN bands, with their saddles and descents, in our DFT code, 41 runs (146 atoms): 336 to 4,927 s each on 4 vCPUs (AMD EPYC, Intel Xeon).", "r²SCAN saddle search and single point, in our DFT code, 6 runs (146 atoms): 150 to 351 s each on 8 vCPUs (AMD EPYC, Intel Xeon).", "single points in HSE06, DD-PBE0, HISS, with the search for lower states, in our DFT code, 10 runs (146 atoms): 35 to 68 s each on one H100.", "HSE06 saddle search and single point, in our DFT code, 5 runs (146 atoms): 26 to 32 s each on one H100.", "r²SCAN relaxation and single point, in our DFT code, 5 runs (146 atoms): 151 to 336 s each on 8 vCPUs (AMD EPYC).", "HSE06 relaxation and single point, in our DFT code, 5 runs (146 atoms): 21 to 25 s each on one H100.", "the whole cell's rough r²SCAN force constants, by finite differences, in our DFT code, 9 runs (146 atoms): 125 to 199 s each on one H100.", "single points in r²SCAN, HSE06, DD-PBE0, HISS, with the search for lower states, in our DFT code, 4 runs (146 atoms): 42 to 60 s each on one H100."]}